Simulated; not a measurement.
{"formula": "InS", "space_group": "P-6m2", "property": "second-order optical susceptibility", "method": {"name": "r²SCAN perturbation theory to third order, for the electrons at low frequency with the ions held, on the structure from r²SCAN+rVV10", "program": "The DFT code, with our own scripts for the figures over directions", "known_error": "In our tests on CdTe, ZnGeP₂, GaAs and ZnO, whose gaps in r²SCAN are under 1.5 eV, the largest entries were 1.2, 1.2, 1.35 and 3.2 times those measured with infrared light (ZnO's by Zu et al., arXiv:2304.14532), and a smaller entry was far rougher."}, "notes": ["The response has local fields but no excitons, and keeps r²SCAN's own gap, which is about 1.2 eV on its k-mesh, though a mesh can miss the band edges.", "d is half of χ⁽²⁾, in Voigt's notation with x along a and z along c. Symmetry, and Kleinman's at low frequency, gives the entries that aren't listed, and all change sign in the inverted crystal.", "A powder's d is Kurtz and Perry's root mean square over orientations, which ignores phase matching. The largest d is a size, without its sign.", "A direction in square brackets is a lattice vector's.", "The remaining notes are on the crystal's structure and ground state.", "The gap in r²SCAN+rVV10 is typically 20 to 30% too narrow, by our tests."], "structure": {"cell": {"a": 3.869, "c": 16.24}, "sites": [["In", "2g", 0, 0, 0.0859], ["In", "2h", "1/3", "2/3", 0.4141], ["S", "2g", 0, 0, 0.3421], ["S", "2i", "2/3", "1/3", 0.1579]], "relaxed_in": "r²SCAN+rVV10", "starting_structure": "a guess, made by putting other elements into another crystal's structure, and relaxing or resizing it with learned potentials"}, "values": {"powder_d_pm_per_V": 18.3, "largest_d_with_pump_and_harmonic_polarised_alike_pm_per_V": 26.6, "light_polarised_for_that_d": "along [1 −1 0]", "d_pm_per_V": {"d22": -26.6}, "refractive_indices_for_light_polarised": {"across c": 2.541, "along c": 2.415}, "miller_ratio_pm_per_V": 0.127}, "ground_state": {"method": "r²SCAN+rVV10", "program": "dft", "energy_above_hull_meV_per_atom": 14, "magnetic_order": "none"}, "notes_on_the_results": {"notes": ["Miller's ratio is the powder's d over the cube of the mean linear susceptibility. The run bounds its own numerical error at 0.03 pm/V in an entry of d.", "The remaining notes are on the crystal's structure and ground state.", "The crystal lies 14 meV per atom above another structure of this formula, a measured one (COD 1540925) in space group Pnnm."]}, "run_times": {"this_property": ["r²SCAN DFPT Raman tensors and χ⁽²⁾ with their ground state (8 atoms, 72 k-points, 1,024-point k-mesh for the density and further k-points of its own for the field's response): 6.3 min on 16 vCPUs (Intel Xeon)."]}}